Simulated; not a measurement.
{"formula": "Hg2BeTe3", "space_group": "Cmc2_1", "property": "point defect", "of": {"defect": "Hg on Te's site", "site": ["Te", "4a", 0, 0.3686, 0.8377]}, "method": {"name": "r²SCAN+rVV10 supercell at one k-point, searched from several starting structures in PBEsol, corrected for its size, and set against HSE06's band edges", "program": "VASP 6.6.1, with our DFT code for the band edges and the permittivity, and pydefect 0.10.1 for the correction", "known_error": "This sort of defect wasn't checked systematically, but donors' levels deeper than 0.1 eV were 0.4 eV from measured ones on average, and anion vacancies' 0.6 eV; formation energies were 0.5 eV off for Schottky and Frenkel pairs, nearly all in halides, and a like calculation of neutral oxygen vacancies was 0.8 eV off."}, "notes": ["Charges from +2 to −4 were calculated, in a supercell of 48 atoms whose images lie 10.5 Å apart. There, at one mean-value k-point, away from Γ, VASP relaxed 22 defect structures with PBEsol, and then, with r²SCAN+rVV10, the best at each charge that the defect held. A relaxation stops, often at its first step in the second functional, once it is predicted to gain under 4 meV more in the first or 8 meV in the second, and that gain is counted. One that runs out of steps may have up to 50 meV left. The size correction (after Kumagai and Oba) uses a static permittivity of 15.8 to 15.9 by axis. Of two sites it is on the one that is lowest at a charge of −4, by 0.01 eV in PBEsol. Its other charges were started only there, and on another site its levels may differ.", "Only the nearest neighbours are listed, so longer bonds may be left out.", "The remaining notes are on the crystal's structure and ground state.", "Without spin–orbit coupling, a narrow gap in r²SCAN+rVV10 of a compound of Sb, Te, Hg or Tl can be too wide as well as too narrow.", "With spin–orbit coupling a gap in r²SCAN+rVV10 is usually too narrow, so it needn't be nearer the real one than the gap without."], "caution": "Some of these results are doubtful; see the notes after them.", "structure": {"cell": {"a": 13.102, "b": 7.596, "c": 7.195}, "sites": [["Hg", "8b", 0.1584, 0.1696, 0], ["Be", "4a", 0, 0.3459, 0.494], ["Te", "4a", 0, 0.3686, 0.8377], ["Te", "8b", 0.1506, 0.1866, 0.391]], "relaxed_in": "r²SCAN+rVV10", "starting_structure": "a calculated one from the Open Quantum Materials Database"}, "values": {"host_band_gap_eV": 1.22, "stable_charges": [2, 0, -2], "further_charges_may_be_stable": true, "transition_levels": [{"charges": "+2/0", "above_valence_band_eV": 0.4, "below_conduction_band_eV": 0.82}, {"charges": "0/-2", "above_valence_band_eV": 0.94, "below_conduction_band_eV": 0.28}], "formation_energy_with_fermi_level_at_valence_band_top_eV": {"+2": 0.82, "+1": 1.41, "0": 1.61, "-1": 2.57, "-2": 3.49}, "formation_energy_with_fermi_level_in_mid_gap_eV": 1.61, "growth_for_these_energies": {"favours_the_defect": "most", "chemical_potentials_from_elements_at_0_K_eV": {"Hg": 0.0, "Te": -0.32}, "in_equilibrium_with": ["the phases into which the crystal would decompose, in its place", "elemental Hg", "solid HgTe from the Materials Project"]}, "opposite_growth": {"chemical_potentials_from_elements_at_0_K_eV": {"Hg": -0.32, "Te": 0.0}, "in_equilibrium_with": ["the phases into which the crystal would decompose, in its place", "elemental Te", "solid HgTe from the Materials Project"], "adds_to_formation_energy_eV": 0.65}, "capture_of_a_carrier": {"charge_before": 2, "captures": "electron", "zero_phonon_line_eV": 0.63, "relaxation_energy_eV": 0.58, "mean_phonon_energy_meV": 15, "huang_rhys_factor": 38.5, "classical_barrier_to_nonradiative_capture_eV": 0.0, "emission_peak_if_radiative_eV": null, "emission_width_at_300_K_eV": null}}, "ground_state": {"method": "r²SCAN+rVV10", "program": "our DFT code", "energy_above_hull_meV_per_atom": 13, "magnetic_order": "none"}, "notes_on_the_results": {"notes": ["Aligned by the mean electrostatic potential, HSE06's valence-band top lies 0.22 eV below r²SCAN+rVV10's, and its conduction-band bottom 0.19 eV above r²SCAN+rVV10's, whose gap is 0.81 eV with the supercell's settings. These values leave out spin–orbit coupling, which narrows the ground state's gap by 0.25 eV. Unless it is said below, a deep level stays put while those edges move, so its depth changes by that edge's shift.", "The level (+2/0) takes more than one electron at once (negative U), and there the charge +1 lies 0.20 eV higher. The level (0/−2) takes more than one electron at once, but there the charge −1 lies 0.02 eV higher, so near that a negative U isn't shown.", "At a charge of −2, it has 2 Be at 2.26 to 2.69 Å and 2 Hg at 2.85 Å, where Te had 2 Be at 2.44 to 2.48 Å and 2 Hg at 2.82 Å, and lies 0.7 Å off the site, and 2 Hg atoms have moved 1.5 Å off their sites. At a charge of 0, it has 1 Be at 2.37 Å and 1 Hg at 2.89 Å, where Te had 2 Be at 2.44 to 2.48 Å and 2 Hg at 2.82 Å (of which 1 Hg is now 3.25 Å away and 1 Be is now 2.91 Å away), and lies 0.9 Å off the site, and one Hg atom has moved 1.6 Å off its site. At a charge of +2, it has 2 Be at 2.66 to 3.11 Å and 2 Hg at 3.21 to 3.24 Å, where Te had 2 Be at 2.44 to 2.48 Å and 2 Hg at 2.82 Å.", "These energies put the crystal 13 meV per atom above its competing phases of other formulas, which is within the functional's error, so it is taken as level with them, which narrows the chemical potentials' range or fixes them.", "At a charge of +2 the defect can capture an electron from the conduction-band bottom, which frees 0.63 eV. The atoms then move, by 12.9 amu^½ Å in mass-weighted distance, and give 0.58 eV to phonons, so the emission peaks at 0.05 eV. Of that relaxation, 0.05 eV is the correction for the cell's size, mostly for the ions' polarisation beyond it. The motion and its forces are only those within the cell. By the forces that set off that motion, the phonons' mean energy is 15 meV, and so the Huang–Rhys factor is 38. That makes the band 0.22 eV wide at half its height in the cold, and 0.41 eV at 300 K. The two states' parabolas cross 0.00 eV up, which is the classical barrier to capture without light. Any error in HSE06's gap passes into these energies. This capture is at the level (+2/+1), 0.59 eV above the valence-band top and 0.63 eV below the conduction-band bottom. That isn't among the levels above, since the state at a charge of +1 misses being stable by 0.20 eV where it comes nearest. In that state, with one unpaired electron and 63% of the atoms' spin on two Hg, one Be and one Te, it has 2 Be at 2.45 to 2.78 Å and 1 Hg at 2.82 Å, where Te had 2 Be at 2.44 to 2.48 Å and 2 Hg at 2.82 Å (of which 1 Hg is now 3.49 Å away), and lies 0.3 Å off the site. Stiff modes rule the phonons' mean energy, so the Huang–Rhys factor is a lower bound. By these energies so much of what the capture frees goes to phonons that it would hardly give light, so its peak and width are only for information. In our tests in GaN, this method's emission peaks were 0.15 to 0.9 eV too low.", "That near the conduction-band bottom, and at so high a charge, (0/−2) may not lie in the gap at all, given the error of the correction for the cell's size.", "A separate search, for the crystal's doping limits, found this defect lower, with a formation energy at the valence-band top of 0.50 eV at a charge of +2, though perhaps on another site. So a stable charge or a level may be missing or wrong here."]}, "run_times": {"this_property": ["Our DFT code, r²SCAN single point, 2 runs (12 atoms): 13 s (36 k-points) and 36 s (120 k-points) on 4 vCPUs (AMD EPYC).", "Our DFT code, r²SCAN single point with band energies (12 atoms, 72 k-points, bands at 76 k-points): 22 s on 16 vCPUs (Intel Xeon).", "Our DFT code, r²SCAN single point with band energies, 2 runs (12 atoms, bands at 4 k-points): 16 s (64 k-points) and 22 s (72 k-points) on 4 vCPUs.", "Our DFT code, HSE06 single point with band energies (12 atoms, 48 k-points, bands at 1 k-point): 4.3 min on 16 vCPUs (AMD EPYC).", "Our DFT code, r²SCAN DFPT Γ-point phonons, permittivity and Born charges with their ground state (12 atoms, 72 k-points, further k-points of its own for the field's response): 1.9 min on 16 vCPUs (AMD EPYC).", "pydefect, finite-size charge corrections, 25 runs: 2 to 4 s each on 4 vCPUs, summing to 65 s.", "Its runs, timed or not, include those on the perfect crystal, and any on an element, but not those behind its hull of competing phases."]}}